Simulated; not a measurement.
{"formula": "Ba2Ca(BO3)2", "space_group": "R-3m", "property": "electric field gradients and quadrupole couplings", "method": {"name": "r²SCAN", "program": "dft", "known_error": "In our tests on 74 crystals, 83 quadrupole couplings of various elements lay typically 10% from the measured ones, and within 25% four times in five, though small ones can be far off."}, "notes": ["The gradients are for atoms at rest. Vzz is the tensor's principal value of largest size. A coupling is the size of eQVzz/h, for the isotope's tabulated quadrupole moment Q (Stone, IAEA, INDC(NDS)-0833, 2021).", "The remaining notes are on the crystal's structure and ground state.", "The gap in r²SCAN is typically 20 to 30% too narrow, by our tests."], "caution": "The crystal's structure or ground state is in some doubt; see the notes after the results.", "structure": {"cell": {"a": 5.496, "c": 17.451}, "sites": [["Ba", "6c", 0, 0, 0.2198], ["Ca", "3a", 0, 0, 0], ["B", "6c", 0, 0, 0.4175], ["O", "18h", 0.1454, 0.8546, 0.5832]], "relaxed_in": "r²SCAN", "starting_structure": "a calculated one from the Open Quantum Materials Database"}, "values": {"sites": {"Ba": {"Vzz_1e21_V_per_m2": 18.0, "asymmetry": 0.0, "isotope": "137Ba", "quadrupole_coupling_size_MHz": 103, "highest_NQR_line_MHz": 51.4}, "Ca": {"Vzz_1e21_V_per_m2": -1.26, "asymmetry": 0.0, "isotope": "43Ca", "quadrupole_coupling_size_MHz": 1.24, "highest_NQR_line_MHz": 0.267}, "B": {"Vzz_1e21_V_per_m2": 2.69, "asymmetry": 0.0, "Vzz_axis": "along c", "isotope": "11B", "quadrupole_coupling_size_MHz": 2.64, "highest_NQR_line_MHz": 1.32}, "O": {"Vzz_1e21_V_per_m2": -5.4, "asymmetry": 0.72, "isotope": "17O", "quadrupole_coupling_size_MHz": 3.34, "highest_NQR_line_MHz": 0.927}}}, "ground_state": {"method": "r²SCAN", "program": "dft", "energy_above_hull_meV_per_atom": 5, "magnetic_order": "none"}, "notes_on_the_results": {"notes": ["By Löwdin's projections, B's p orbital along the axis of Vzz holds 0.55 electrons, and the two across it 0.65 each on average. These counts move charge from anions to cations, so they compare only between sites with like neighbours, and to about 0.03 electron. In our tests an imbalance of under 0.2 electron followed the gradient poorly.", "The remaining notes are on the crystal's structure and ground state.", "The crystal lies 5 meV per atom above another structure of this formula, a measured one (COD 1510656) in space group C2/m."]}, "run_times": {"this_property": ["r²SCAN single point with electric field gradients (11 atoms, 245 k-points): 10 s on 4 vCPUs (AMD EPYC).", "r²SCAN single point (11 atoms, 245 k-points): 7 s on 4 vCPUs (AMD EPYC).", "Together these used 68 vCPU-seconds."]}}